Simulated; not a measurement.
{"formula": "Tl3Ca2CeSe6", "space_group": "C2/m", "property": "optical response and colour of a metal", "method": {"name": "r²SCAN+rVV10", "program": "dft", "known_error": "In our tests on 21 metals, its reflectance near 633 nm missed the measured one by 4 percentage points in the median, but by 19 to 28 in copper, TiN and AuAl₂, and in an earlier test by 38 in VN."}, "notes": ["The spectrum is that of independent particles, without local fields or spin–orbit coupling. The free electrons' damping isn't calculated, but taken as 0.1 eV. The transitions between bands are smeared by 0.1 eV, and their lifetimes, which would smooth peaks and dips, are left out.", "A reflectance is a flat surface's at normal incidence, and the colour is that of its mirror reflection in daylight. They and ε are means over polarisations. The film is free-standing and has that mean ε, and the sunlight is AM1.5G. The sphere is far smaller than the wavelength, and a value for a range is a mean over photon energy. The dip is the lowest clear local minimum from 390 to 750 nm, and its place is only rough.", "Correlation, which makes the electrons of a narrow f band heavier, is left out, so the real plasma energies are probably lower. r²SCAN+rVV10 misplaces the f levels of Ce, so the transitions from or to them are unreliable.", "The lowest plasmon is taken as the first energy at which ε₁ rises through zero with an ε₂ under 2, or under 5 if that zero is sharp. The strongest peak of energy loss can lie far higher. Over 8 eV ε₁ often grazes zero, so the plasmon can be many eV wide, and another zero could have counted. Its energy hasn't been tested against measurement.", "The remaining notes are on the crystal's structure and ground state.", "r²SCAN leaves the 4f electron of trivalent Ce at the Fermi level, which can make an insulator a metal. A partly filled 4f shell has several states in r²SCAN, and a calculation can end in one that is up to 0.1 eV per atom above the lowest."], "values": {"unscreened_plasma_energy_of_free_electrons_eV": 1.71, "least_unscreened_plasma_energy_over_polarisations_eV": 1.56, "polarisation_of_plasmon_and_onset": "in the direction in which the crystal conducts best", "lowest_plasmon_eV": 9.01, "interband_onset_eV": null, "reflectance_percent": {"450 nm": 21, "550 nm": 22, "633 nm": 27, "650 nm": 26}, "permittivity_at_633_nm": {"ε1": 6.5, "ε2": 5.4}, "dip_in_reflectance": {"wavelength_nm": 480, "reflectance_percent": 19}, "interband_ε2": {"0.5 eV": 5.7, "0.75 eV": 4.9, "1 eV": 4.6, "1.25 eV": 6.7, "1.5 eV": 6.4, "2 eV": 5.6, "3 eV": 2.3, "5 eV": 14}, "colour_CIELAB": {"L*": 55, "a*": 5, "b*": 6, "C*": 8}, "sunlight_absorbed_by_an_opaque_piece_percent": 74, "daylight_through_a_10_nm_film_percent": 62, "width_of_hyperbolic_range_eV": 0.0, "absorption_of_a_small_sphere_in_water_um2_per_um3": {"400 to 700 nm": 9.6, "700 to 1350 nm": 6.4}, "mean_interband_ε2_from_800_to_2500_nm": 5.5}, "structure": {"cell": {"a": 7.327, "b": 12.692, "c": 7.76, "beta": 108.38}, "sites": [["Tl", "2a", 0, 0, 0], ["Tl", "4g", 0, 0.3303, 0], ["Ca", "4h", 0, 0.1656, 0.5], ["Ce", "2d", 0, 0.5, 0.5], ["Se", "4i", 0.2519, 0, 0.7207], ["Se", "8j", 0.2333, 0.3386, 0.7158]], "relaxed_in": "r²SCAN+rVV10", "starting_structure": "a calculated one from the Alexandria database"}, "ground_state": {"method": "r²SCAN+rVV10", "program": "dft", "energy_above_hull_meV_per_atom": 62, "magnetic_order": "none"}, "notes_on_the_results": {"notes": ["The free electrons' plasma energy is 1.71 eV (2.0 at 34° from c, 1.6 at 16° from a and 1.6 along b). The plasmon is given for light polarised in the direction in which the crystal conducts best. That polarisation's ε₁ first rises through zero at 0.60 eV, but with an ε₂ of 5.8 that is too damped to count as a plasmon. The lowest zero that is sharp, or has little loss, is the plasmon at 9.01 eV.", "Up to 8 eV, the mean ε₂ of the transitions between bands has local peaks of 7.2 at 1.4 eV, 5.7 at 2.0 eV and 14 at 5.0 eV. For light polarised in the direction in which the crystal conducts best, the ε₂ of the transitions between bands is already over 1 at 0.3 eV, the lowest energy that is looked at, so no onset is given. A clear window, in which it stays under 1 just above the plasmon, is looked for only where the plasmon lies under 5 eV.", "Between 0.5 and 5 eV, a small sphere of it in water absorbs with its most prominent peak at 2.20 eV, where its cross-section for each volume is 13 μm² per μm³ and ε is 4.0 + 4.9i for the polarisation that absorbs most. By 5 eV that cross-section has risen further, to 32. The sphere's plasmon needs ε₁ near −3.5 and a small ε₂.", "From 5.25 eV to 5.77 eV, ε₁ is negative for one polarisation and positive for another, and that is the widest of several such stretches. But to count as hyperbolic it has to be larger in size than ε₂ in both, and no such range is 0.05 eV wide. Within that stretch it comes nearest at 5.41 eV, where ε is −2.2 + 15i perpendicular to the ab plane and 1.4 + 9.5i along b.", "The remaining notes are on the crystal's structure and ground state.", "The ground state's Fermi level lies about 0.5 eV below a gap of about 0.3 eV, with 1 hole between them for every 12 atoms."]}, "run_times": {"this_property": ["r²SCAN+rVV10 single point with independent-particle optics (12 atoms, 192 k-points, 48-point k-mesh for the optics, 199 bands, k·p interpolation between the k-points): 45 s on 16 vCPUs (AMD EPYC)."]}}